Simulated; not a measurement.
{"formula": "SrSc2O4", "space_group": "Pnma", "property": "elastic stiffness", "method": {"name": "r²SCAN, from the stresses under strains of about 1% with the atoms relaxed, at 0 K", "program": "our DFT code", "known_error": "In our tests of r²SCAN on semiconductors and insulators without moments, the bulk modulus was typically 6% from the measured one (167 crystals), and the shear modulus 4%, mostly too high (57)."}, "notes": ["The constants are the independent ones, in Voigt's notation, with x along a and y in the plane of a and b.", "The first three moduli are a polycrystal's, as Hill's means of Reuss's and Voigt's bounds, and they give the sound speeds and the Debye temperature. The hydrostatic bulk modulus is a single crystal's, in the limit of zero pressure. The minimum conductivity is Cahill's estimate of what vibrations alone would carry in the same solid fully disordered, at high temperature, and isn't the crystal's.", "An elastically stable crystal can still have unstable vibrations.", "The remaining notes are on the crystal's structure and ground state.", "The gap in r²SCAN is typically 20 to 30% too narrow, by our tests."], "caution": "The crystal's structure or ground state is in some doubt; see the notes after the results.", "structure": {"cell": {"a": 9.696, "b": 3.186, "c": 11.295}, "sites": [["Sr", "4c", 0.2447, 0.25, 0.1537], ["Sc", "4c", 0.0697, 0.25, 0.39], ["Sc", "4c", 0.0787, 0.25, 0.8939], ["O", "4c", 0.0745, 0.25, 0.5737], ["O", "4c", 0.2925, 0.25, 0.8403], ["O", "4c", 0.3835, 0.25, 0.5205], ["O", "4c", 0.4782, 0.25, 0.2834]], "relaxed_in": "r²SCAN", "starting_structure": "a calculated one from the Alexandria database"}, "values": {"bulk_modulus_GPa": 155, "shear_modulus_GPa": 90.2, "young_modulus_GPa": 227, "poisson_ratio": 0.26, "elastically_stable": true, "elastic_constants_GPa": {"C11": 253, "C12": 75.3, "C13": 99.4, "C22": 327, "C23": 100, "C33": 275, "C44": 92.2, "C55": 86.8, "C66": 82.0}, "density_g_per_cm3": 4.6, "hydrostatic_bulk_modulus_GPa": 155, "bulk_modulus_bounds_GPa": [155, 156], "shear_modulus_bounds_GPa": [89.5, 90.8], "universal_anisotropy_index": 0.09, "bulk_over_shear_modulus": 1.72, "young_moduli_along_x_y_z_GPa": [211, 284, 219], "linear_compressibilities_along_x_y_z_per_TPa": [2.62, 1.83, 2.02], "longitudinal_sound_speed_km_per_s": 7.74, "transverse_sound_speed_km_per_s": 4.43, "mean_sound_speed_km_per_s": 4.92, "debye_temperature_K": 632, "minimum_lattice_thermal_conductivity_W_per_m_K": 1.7}, "measured": ["Measured: density 4.59 g/cm³."], "ground_state": {"method": "r²SCAN", "program": "our DFT code", "energy_above_hull_meV_per_atom": 0, "magnetic_order": "none"}, "notes_on_the_results": {"notes": ["The remaining notes are on the crystal's structure and ground state.", "Only estimates put some other structures of this formula higher, so one may still be lower. They rest partly on a stored DFT result in ABINIT's r²SCAN, shifted by a fit to the scale of our DFT code's r²SCAN, and partly on a structure that a learned potential relaxed, and DFT didn't."]}, "run_times": {"this_property": ["Our DFT code, r²SCAN relaxation in a fixed cell for the elastic constants, 6 runs (28 atoms, 81 k-points): from 24 s to 37 s (both of those: 4 steps) on 16 vCPUs, summing to 2.9 min."]}}